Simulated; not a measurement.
{"formula": "Pt5Cu4Al", "space_group": "P4/mmm", "property": "optical response and colour of a metal", "method": {"name": "r²SCAN", "program": "dft", "known_error": "In our tests on 21 metals, its reflectance near 633 nm missed the measured one by 4 percentage points in the median, but by 19 to 28 in copper, TiN and AuAl₂, and in an earlier test by 38 in VN."}, "notes": ["The spectrum is that of independent particles, without local fields or spin–orbit coupling. The free electrons' damping isn't calculated, but taken as 0.1 eV. The transitions between bands are smeared by 0.1 eV, and their lifetimes, which would smooth peaks and dips, are left out.", "A reflectance is a flat surface's at normal incidence, and the colour is that of its mirror reflection in daylight. They and ε are means over polarisations. The film is free-standing and has that mean ε, and the sunlight is AM1.5G. The sphere is far smaller than the wavelength, and a value for a range is a mean over photon energy.", "r²SCAN puts the filled d bands of Cu too high, so any transitions from them begin too low, in a true metal by some tenths of an eV.", "The lowest plasmon is taken as the first energy at which ε₁ rises through zero with an ε₂ under 2, or under 5 if that zero is sharp. The strongest peak of energy loss can lie far higher. Over 8 eV ε₁ often grazes zero, so the plasmon can be many eV wide, and another zero could have counted. Its energy hasn't been tested against measurement."], "structure": {"cell": {"a": 3.04, "c": 14.63}, "sites": [["Pt", "1a", 0, 0, 0], ["Pt", "2g", 0, 0, 0.1994], ["Pt", "2g", 0, 0, 0.4008], ["Cu", "2h", 0.5, 0.5, 0.0992], ["Cu", "2h", 0.5, 0.5, 0.2957], ["Al", "1d", 0.5, 0.5, 0.5]], "relaxed_in": "r²SCAN", "starting_structure": "a calculated one from the Alexandria database"}, "values": {"unscreened_plasma_energy_of_free_electrons_eV": 4.65, "least_unscreened_plasma_energy_over_polarisations_eV": 4.43, "polarisation_of_plasmon_and_onset": "none, as they are those of the mean ε", "lowest_plasmon_eV": 18.66, "interband_onset_eV": null, "reflectance_percent": {"450 nm": 54, "550 nm": 62, "633 nm": 65, "650 nm": 65}, "permittivity_at_633_nm": {"ε1": -9.7, "ε2": 22}, "interband_ε2": {"0.5 eV": 81, "0.75 eV": 46, "1 eV": 37, "1.25 eV": 35, "1.5 eV": 30, "2 eV": 21, "3 eV": 11, "5 eV": 5.5}, "plasmonic_quality_−ε1/ε2_at_633_nm": 0.44, "colour_CIELAB": {"L*": 83, "a*": 1, "b*": 7, "C*": 7}, "sunlight_absorbed_by_an_opaque_piece_percent": 35, "daylight_through_a_10_nm_film_percent": 25, "width_of_hyperbolic_range_eV": 0.0, "absorption_of_a_small_sphere_in_water_um2_per_um3": {"400 to 700 nm": 19, "700 to 1350 nm": 4.2}, "mean_interband_ε2_from_800_to_2500_nm": 42}, "ground_state": {"method": "r²SCAN", "program": "dft", "energy_above_hull_meV_per_atom": 48, "magnetic_order": "none"}, "notes_on_the_results": {"notes": ["The free electrons' plasma energy is 4.65 eV (4.8 across c and 4.4 along c). The mean ε₁ first rises through zero at 5.00 eV, but with an ε₂ of 5.5 that is too damped to count as a plasmon. The lowest zero that is sharp, or has little loss, is the plasmon at 18.66 eV.", "The mean ε₂ of the transitions between bands is already over 1 at 0.3 eV, the lowest energy that is looked at, so no onset is given. A clear window, in which it stays under 1 just above the plasmon, is looked for only where the plasmon lies under 5 eV.", "At 633 nm, depending on the polarisation, it reflects 66% across c and 64% along c, a contrast of 2 points.", "The absorption of a small sphere of it in water has no strong, clear peak between 0.5 and 5 eV, but rises to 69 μm² per μm³ by 5 eV. The sphere's plasmon needs ε₁ near −3.5 and a small ε₂.", "From 4.92 eV to 5.25 eV, ε₁ is negative for one polarisation and positive for another, and that is the widest of several such stretches. But to count as hyperbolic it has to be larger in size than ε₂ in both, and no such range is 0.05 eV wide. Within that stretch it comes nearest at 5.06 eV, where ε is 0.37 + 5.4i across c and −0.39 + 5.7i along c."]}, "run_times": {"this_property": ["r²SCAN single point with independent-particle optics (10 atoms, 400 k-points, 154 bands, k·p interpolation between the k-points): 1.7 min on 4 vCPUs (AMD EPYC)."]}}